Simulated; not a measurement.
{"material": "amorphous Si₅₃Na₂₆Al₂₁ oxide", "family": "silicate glasses and oxynitrides", "design": {"base": "Si", "second": "Al", "second_percent": 21, "third": "Na", "third_percent": 26, "fourth": null, "fourth_percent": 0, "nitrogen": 0}, "nominal_atomic_percent": {"Al": 8.38, "Na": 10.38, "O": 60.08, "Si": 21.16}, "method": "One cell of this glass, which learned potentials quenched from the melt and DFT then relaxed. One cell's values scatter about the glass's. Springs kept the hot anions from pairing. So fast a quench leaves more disorder than a real glass has, and the composition may really crystallise or unmix. VASP then calculated the cells in r²SCAN+rVV10 at one k-point, without spin. A cell counts as relaxed if no force is over 0.15 eV/Å. A learned potential proposes how the ions follow a strain or a field, and directions in which it slides are pinned. That can leave one cell's modulus a fifth too high. The moduli are Voigt's averages, an upper bound. Neighbours are counted within 1.32 times the cation's usual distance to its three nearest anions, and their means are over the cations. The mean bond length averages each kind of bond's median. The formation energy is from the elements' crystals and molecules, whose runs had their own cutoff and k-meshes, with no correction. The electrons' responses are plain r²SCAN's. The spectrum is of independent electrons on a finer mesh, with the empty bands raised by HSE06's shift. Tauc's line is fitted where α is 30,000 to 200,000 per cm, and no gap is given where it ends well below the cells' lowest transitions. The index is at 633 nm, from ε∞ in a finite field, with that spectrum's dispersion.", "check_against_measurements": {"summary": "Against measurements on dense films and bulk glasses of oxides and oxynitrides, this method's mean error, and its root-mean-square error in a change, were: density 1% low and 5% (45 cases); Young's modulus 18% low and 21% (29 cases); index 1% high and 3% (34 cases); dielectric constant κ 3% low and 37% (76 cases); Tauc gap 13% low and 23% (31 cases, and 1 with no value). Over amorphous materials of all sorts, they were 1% high and 2% for 50 bond lengths, and 1% high and 13% for 53 coordination numbers. No formation energy or thermal conductivity was compared.", "properties": {"density": {"bar": "met", "least_change_taken_as_resolved": "12%"}, "Young's modulus": {"bar": "missed, with an error in a change of 21% (23% among films), against a bar of 11% and 64% for predicting no change", "least_change_taken_as_resolved": "26%"}, "refractive index": {"bar": "missed, with an error in a change of 4.1% among films, against a bar of 3.5% and 19% for predicting no change", "least_change_taken_as_resolved": "7%"}, "dielectric constant κ": {"bar": "missed, with an error in a change of 37% (45% among films), against a bar of 15% and 90% for predicting no change", "least_change_taken_as_resolved": "57%"}, "Tauc gap": {"bar": "missed, with an error in a change of 23%, against a bar of 9% and 39% for predicting no change", "least_change_taken_as_resolved": "26%"}, "mean bond length": {"bar": "missed, with an error in a change of 2.7% among films, against a bar of 2% and 22% for predicting no change", "least_change_taken_as_resolved": "4%"}, "mean coordination number": {"bar": "missed, with an error in a change of 13% (15% among films), against a bar of 10% and 69% for predicting no change", "least_change_taken_as_resolved": "17%"}}}, "atoms_in_the_cell": {"Al": 9, "Na": 11, "O": 61, "Si": 21}, "density_g_per_cm3": 2.286, "youngs_modulus_gpa": 53.547, "mean_coordination": 4.293, "mean_bond_length_angstrom": 1.914, "formation_energy_ev_per_atom": -2.939, "static_dielectric_constant": 5.156, "refractive_index": 1.473, "tauc_gap_ev": 6.334, "bulk_modulus_gpa": 25.826, "shear_modulus_gpa": 23.192, "electronic_dielectric_constant": 2.144, "hse06_gap_between_levels_at_gamma_ev": 5.474, "failures": [], "structure_from_the_learned_potential": {"cubic_cell_side_angstrom": 11.543, "positions_angstrom": {"Al": [[9.27, 1.894, 9.898], [11.388, 8.459, 10.986], [6.157, 0.396, 5.135], [4.226, 1.613, 11.352], [9.466, 6.305, 6.001], [0.85, 4.345, 0.913], [5.817, 8.154, 10.283], [7.377, 8.407, 5.97], [0.531, 7.769, 4.382]], "Na": [[6.278, 3.814, 9.433], [1.091, 10.552, 3.418], [9.87, 9.759, 8.159], [4.417, 0.833, 2.794], [3.326, 1.43, 7.616], [5.895, 6.141, 4.846], [1.673, 0.349, 10.417], [0.496, 3.425, 8.007], [1.727, 3.114, 4.353], [2.914, 6.652, 10.24], [7.275, 11.008, 0.109]], "O": [[9.384, 4.673, 5.466], [5.816, 9.921, 10.352], [10.577, 6.648, 7.257], [10.862, 4.276, 0.094], [4.935, 7.39, 0.028], [9.03, 5.609, 10.253], [5.176, 1.658, 5.916], [6.759, 3.858, 5.327], [3.091, 4.708, 8.827], [11.373, 8.196, 9.237], [4.239, 10.309, 8.172], [11.528, 10.218, 11.085], [7.745, 2.418, 10.683], [10.324, 0.997, 10.938], [8.151, 1.79, 1.614], [6.734, 3.996, 1.088], [7.258, 10.149, 2.346], [2.154, 1.003, 3.356], [10.046, 3.338, 9.287], [6.749, 8.397, 4.323], [5.638, 6.151, 2.287], [7.942, 6.362, 1.01], [0.007, 5.484, 9.358], [0.918, 5.732, 1.966], [9.056, 0.229, 3.485], [5.012, 3.823, 7.347], [7.729, 5.077, 3.33], [7.479, 7.702, 10.32], [6.118, 8.976, 6.983], [3.174, 7.006, 1.905], [2.115, 4.462, 11.229], [2.862, 1.291, 0.848], [4.279, 3.125, 10.505], [1.641, 6.912, 7.887], [0.395, 0.403, 1.449], [5.386, 10.654, 4.211], [9.489, 10.735, 1.118], [1.703, 6.914, 5.244], [0.001, 9.379, 5.063], [5.756, 1.515, 0.67], [1.959, 2.371, 9.419], [7.352, 0.089, 6.374], [7.816, 6.764, 6.188], [10.319, 7.287, 4.705], [7.172, 2.461, 7.508], [6.662, 1.334, 3.738], [1.014, 8.227, 2.789], [5.057, 8.767, 2.325], [3.665, 5.817, 6.508], [3.489, 8.372, 6.617], [8.823, 0.723, 8.607], [8.853, 2.76, 3.97], [1.087, 2.968, 1.969], [1.268, 7.72, 0.173], [9.861, 7.837, 11.527], [6.211, 0.43, 8.777], [9.547, 9.266, 3.342], [4.013, 0.334, 10.177], [4.759, 7.804, 8.912], [2.445, 3.395, 6.559], [8.955, 9.263, 6.012]], "Si": [[8.846, 10.456, 2.571], [10.815, 11.395, 0.384], [7.039, 5.387, 1.89], [8.608, 6.915, 11.155], [10.36, 4.664, 10.182], [4.706, 7.336, 1.606], [1.559, 7.167, 1.676], [3.456, 4.386, 7.267], [2.773, 3.602, 10.037], [1.627, 1.456, 1.919], [0.083, 6.829, 8.424], [8.213, 4.114, 4.56], [10.005, 8.929, 4.856], [4.679, 8.805, 7.642], [6.023, 2.935, 6.448], [5.085, 10.988, 9.396], [2.576, 7.032, 6.56], [7.078, 2.475, 0.607], [7.439, 0.851, 7.789], [6.092, 9.473, 3.351], [8.149, 1.546, 3.213]]}}, "structure_relaxed_by_dft": {"cubic_cell_side_angstrom": 11.44, "positions_angstrom": {"Al": [[9.24, 1.902, 9.782], [11.34, 8.465, 10.893], [6.079, 0.339, 5.092], [4.213, 1.709, 11.259], [9.367, 6.281, 5.945], [0.72, 4.358, 0.925], [5.632, 8.028, 10.263], [7.26, 8.309, 5.825], [0.508, 7.673, 4.29]], "Na": [[6.231, 3.86, 9.458], [1.165, 10.479, 3.409], [10.009, 9.671, 7.758], [4.464, 0.839, 2.707], [3.269, 1.437, 7.617], [5.836, 5.971, 4.852], [1.712, 0.388, 10.29], [0.44, 3.431, 7.919], [1.744, 3.156, 4.311], [2.822, 6.635, 10.106], [7.561, 10.225, 11.055]], "O": [[9.369, 4.613, 5.535], [5.396, 9.753, 10.503], [10.426, 6.847, 7.17], [10.634, 4.306, 0.095], [4.83, 7.062, 0.009], [8.829, 5.678, 10.167], [5.088, 1.565, 5.927], [6.769, 3.728, 5.447], [3.014, 4.749, 8.761], [11.338, 8.255, 9.148], [4.196, 10.235, 8.129], [0.09, 10.202, 11.024], [7.71, 2.32, 10.588], [10.385, 1.106, 10.814], [8.159, 1.86, 1.678], [6.782, 4.005, 1.004], [7.167, 9.978, 2.178], [2.222, 1.053, 3.337], [9.87, 3.407, 9.152], [6.676, 8.229, 4.174], [5.601, 5.999, 2.337], [7.926, 6.384, 1.133], [11.344, 5.539, 9.255], [0.738, 5.743, 1.987], [8.925, 0.125, 3.456], [4.931, 3.761, 7.35], [7.698, 4.905, 3.374], [7.36, 7.862, 10.434], [6.016, 8.926, 6.818], [3.109, 6.777, 1.937], [1.973, 4.54, 11.141], [2.814, 1.28, 0.781], [4.201, 3.27, 10.515], [1.608, 6.858, 7.785], [0.371, 0.435, 1.543], [5.357, 10.509, 4.102], [9.383, 10.718, 0.997], [1.667, 6.802, 5.153], [11.401, 9.282, 4.976], [5.691, 1.586, 0.745], [1.912, 2.421, 9.366], [7.315, 0.081, 6.306], [7.703, 6.68, 6.129], [10.196, 7.177, 4.57], [6.959, 2.286, 7.681], [6.584, 1.335, 3.731], [1.06, 8.223, 2.747], [4.961, 8.599, 2.213], [3.668, 5.789, 6.439], [3.399, 8.353, 6.526], [8.921, 0.716, 8.47], [8.847, 2.615, 4.123], [1.068, 2.986, 1.949], [1.296, 7.661, 0.154], [9.801, 7.863, 11.433], [6.504, 11.385, 8.869], [9.491, 9.117, 3.126], [4.121, 0.593, 9.913], [4.726, 7.709, 8.787], [2.375, 3.404, 6.506], [8.808, 9.19, 5.799]], "Si": [[8.736, 10.331, 2.429], [10.77, 11.379, 0.382], [7.043, 5.31, 1.936], [8.509, 6.96, 11.15], [10.158, 4.714, 10.074], [4.632, 7.115, 1.6], [1.527, 7.099, 1.665], [3.404, 4.374, 7.223], [2.694, 3.671, 9.993], [1.636, 1.482, 1.914], [0.06, 6.876, 8.332], [8.203, 3.997, 4.648], [9.873, 8.827, 4.67], [4.615, 8.747, 7.542], [5.943, 2.814, 6.514], [5.053, 10.853, 9.384], [2.545, 6.978, 6.461], [7.073, 2.435, 0.625], [7.459, 0.709, 7.78], [6.018, 9.32, 3.209], [8.096, 1.504, 3.249]]}}, "run_times": ["melt and quench on the learned potential PET-MAD-S 1.6 (with VASP's single points, to correct its pressure), 6 runs (98 to 102 atoms): 3,934 to 4,317 s each on 4 vCPUs (AMD EPYC).", "r²SCAN+rVV10 relaxation in VASP, 6 runs (98 to 102 atoms): 631 to 2,565 s each on 16 vCPUs (AMD EPYC, Intel Xeon).", "r²SCAN response to a field in VASP, 4 runs (98 to 102 atoms): 1,146 to 2,067 s each on 16 vCPUs (AMD EPYC).", "r²SCAN+rVV10 force constants in VASP, 4 runs (98 to 102 atoms): 949 to 1,215 s each on 16 vCPUs (AMD EPYC, Intel Xeon).", "r²SCAN+rVV10 elastic constants in VASP, 6 runs (98 to 102 atoms): 1,271 to 2,330 s each on 16 vCPUs (AMD EPYC, Intel Xeon).", "HSE06 levels in VASP, 4 runs (98 to 102 atoms): 147 to 251 s each on 16 vCPUs (AMD EPYC, Intel Xeon).", "r²SCAN optical spectrum in VASP, 4 runs (98 to 102 atoms): 290 to 676 s each on 16 vCPUs (AMD EPYC, Intel Xeon).", "r²SCAN response to a field in VASP (again, by damped steps, as the Born charges had missed their sum rule), 2 runs (98 to 102 atoms): 1,814 to 2,909 s each on 16 vCPUs (AMD EPYC)."]}